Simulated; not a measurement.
{"formula": "PtAu", "space_group": "R-3m", "property": "orbital make-up of the electronic states", "method": {"name": "r²SCAN, with Löwdin's projections of the states", "program": "our DFT code", "known_error": "In our tests on 61 crystals, our DFT code and VASP agreed within 0.05 eV on a centre and 1 point on a share nine times in ten, but another choice of orbitals often changes a share by 10 to 60% of itself, and typically moves a centre by 0.1 eV, or by 0.3 for an early metal's d and 0.7 for a metal's p."}, "notes": ["Our DFT code projects the states on free atoms' orbitals, made orthogonal by Löwdin's method, and our own script averages over energy, so counts and shares are approximate.", "A shell's centre is the mean energy of the middle 80% of its filled states, over all its element's atoms, and its marks are the means around their 10% and 90% points. Its count includes its share of the bonds, so a formally empty shell has one too.", "Energies are from the Fermi level, and states are counted down to −12 eV. A shell may have gaps between its marks, so its centre is a mean and needn't be a level. Weight in a distant band can pull a mark far out, and the centre too.", "Densities of states are of both spins, and are converged to about 5%, except beside narrow peaks and in dips. Those at the Fermi level are averaged over about 0.1 eV, so beside a steep edge they take in its tail.", "The rest of the states lies in shells that aren't named, such as most elements' outer s, or in no orbital, as between the atoms. Most metals' empty p shells aren't projected on, so their neighbours' counts and shares take in part of that weight.", "These states are calculated without spin–orbit coupling, which would split Au 5d and Pt 5d."], "caution": "The crystal's structure or ground state is in some doubt; see the notes after the results.", "values": {"filled_shells": {"Pt 5d": {"electrons_per_atom": 9.1, "centre_eV": -2.76, "lower_mark_eV": -5.6, "upper_mark_eV": -0.6}, "Au 5d": {"electrons_per_atom": 9.7, "centre_eV": -4.15, "lower_mark_eV": -6.3, "upper_mark_eV": -1.5}}, "states_at_the_fermi_level_per_eV_per_atom": 0.47, "mean_states_per_eV_per_atom_in_ranges_from_the_fermi_level": {"−1.5 to 0 eV": 1.31, "−0.3 to 0 eV": 0.67, "0 to 0.3 eV": 0.44, "0 to 1.5 eV": 0.35}, "shares_at_the_fermi_level_percent": {"Pt 5d": 73, "Au 5d": 10, "the rest": 17}, "states_at_the_fermi_level_per_eV_per_atom_of_its_element": {"Pt 5d": 0.68, "Au 5d": 0.098}}, "structure": {"cell": {"a": 2.823, "c": 14.176}, "sites": [["Pt", "3a", 0, 0, 0], ["Au", "3b", 0, 0, 0.5]], "relaxed_in": "r²SCAN", "starting_structure": "a calculated one from the Materials Project"}, "ground_state": {"method": "r²SCAN", "program": "our DFT code", "energy_above_hull_meV_per_atom": 24, "magnetic_order": "none"}, "notes_on_the_results": {"notes": ["Within 1.5 eV of the Fermi level the density of states, per eV and atom and averaged over about 0.1 eV, is highest (1.67) at −0.60 eV. Within 1.5 eV of the Fermi level it is lowest (0.30) at +1.40 eV.", "The remaining notes are on the crystal's structure and ground state.", "Learned potentials relaxed some other structures of this formula and put them higher, and DFT didn't calculate them, so one may still be lower."]}, "run_times": {"this_property": ["Our DFT code, r²SCAN single point with density of states (2 atoms, 15×15×15 k-mesh, 27×27×27 k-mesh for the density of states): 20 s on 4 vCPUs (AMD EPYC)."]}}